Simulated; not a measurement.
{"formula": "CaAl4Se7", "space_group": "Pmn2_1", "property": "relaxed structure and formation energy", "method": {"name": "r²SCAN+rVV10", "program": "dft"}, "notes": ["A learned potential took the relaxation's first steps, and DFT finished it. No distortion of lower symmetry was looked for, except any that an order of spins or orbitals brings, so the crystal may be unstable against one.", "The hull is built from a list of measured and predicted phases of these elements, in the same method. Most of those were relaxed by a learned potential and then loosely by DFT, which in a few left the potential's cell as it was.", "A label such as Al1 counts that element's sites, in the structure's order.", "The formation energy is relative to fcc Ca, fcc Al and trigonal Se.", "Our list of phases has no other structure of this formula, so none was compared.", "The gap in r²SCAN+rVV10 is typically 20 to 30% too narrow, by our tests."], "values": {"formation_energy_eV_per_atom": -1.172, "energy_above_hull_meV_per_atom": 60, "cohesive_energy_eV_per_atom": 4.18, "band_gap_eV": 3.09, "gap_is_direct": true, "least_direct_gap_eV": 3.09, "density_g_per_cm3": 3.62, "volume_Å3_per_atom": 26.76, "magnetic_order": "none", "dimensions_of_bonding": 3, "is_polar": true, "nearest_neighbours_Å": {"Al–Se": 2.36, "Ca–Se": 2.88}, "neighbours": {"Ca": "5 Se (1 at 2.88, 2 at 3.09 and 2 at 3.10 Å)", "Al1 and Al2": "4 Se at 2.36 to 2.45 Å [AlSe₄ tetrahedron, angles 102 to 127°]", "Se1, Se2 and Se3": "2 Al at 2.36 to 2.38 Å (105 to 110° apart) and 1 Ca at 2.88 to 3.10 Å", "Se4": "3 Al (2 at 2.43 and 1 at 2.45 Å)"}, "shortest_distances_of_other_pairs_Å": {"Ca–Al": 3.63, "Al–Al": 3.75}, "lowest_mixture_of_other_formulas": [{"formula": "CaAl2Se4", "space_group": "Fddd", "share_of_atoms": 0.583, "formation_energy_eV_per_atom": -1.4, "structure_is_from": "OQMD"}, {"formula": "Al2Se3", "space_group": "Pnma", "share_of_atoms": 0.417, "formation_energy_eV_per_atom": -0.996, "structure_is_by_analogy": true}], "energy_above_that_mixture_meV_per_atom": 60}, "structure": {"cell": {"a": 15.661, "b": 6.493, "c": 6.316}, "sites": [["Ca", "2a", 0, 0.077, 0], ["Al", "4b", 0.1207, 0.65, 0.2212], ["Al", "4b", 0.2493, 0.8356, 0.7324], ["Se", "2a", 0, 0.8183, 0.3696], ["Se", "4b", 0.1148, 0.7178, 0.8514], ["Se", "4b", 0.1159, 0.2997, 0.3249], ["Se", "4b", 0.2519, 0.8071, 0.3462]], "relaxed_in": "r²SCAN+rVV10", "before_relaxation": {"source": "a calculated one from the Alexandria database", "space_group": "Pmn2_1", "cell": {"a": 15.916, "b": 6.631, "c": 6.454}, "sites": [["Ca", "2a", 0, 0.0724, 0], ["Al", "4b", 0.1212, 0.6495, 0.1975], ["Al", "4b", 0.2492, 0.8399, 0.7116], ["Se", "2a", 0, 0.8066, 0.3515], ["Se", "4b", 0.1147, 0.7307, 0.8347], ["Se", "4b", 0.1174, 0.3014, 0.2974], ["Se", "4b", 0.2495, 0.8082, 0.3285]]}}, "notes_on_the_results": {"notes": ["Through its 5 Se, Ca shares edges with 2 Al, and corners with 6 Al. Through its 4 Se, Al1 shares an edge with 1 Ca, and corners with 1 Ca and 5 Al (Al–Se–Al 105 to 110°). Through its 4 Se, Al2 shares corners with 2 Ca and 6 Al (Al–Se–Al 103 to 110°).", "The Al₂Se₃ in the mixture lies 5 meV per atom below a measured form, which is in space group Cc (COD 2310488).", "No moments survive from a start with parallel spins.", "The band gap is direct, at Γ. The valence bands are as high at the zone-boundary point k = (0.5, 0, 0), to within 0.01 eV. Here k is in the reciprocal axes of the conventional cell."], "on_the_method": {"known_error": "On compounds with a large volume per atom in our tests, it missed measured formation enthalpies by 0.06 eV per atom and volumes by 1.7% on average. Its competing phases and elements may have used any of our builds. Put on one zero, their energies agreed within 0.13 meV per atom in nine of ten, but about one magnetic run in fifty ended in another state."}}, "run_times": {"relaxation_and_ground_state": ["The learned potential PET-MAD, first guess at the structure, which DFT may not use (24 atoms): 15 s on 4 vCPUs (AMD EPYC).", "r²SCAN+rVV10 single point, 2 runs (24 atoms): 18 s (18 k-points, spin-polarised) and 19 s (60 k-points) on 16 vCPUs (AMD EPYC).", "r²SCAN+rVV10 relaxation (24 atoms, 18 k-points, 6 steps): 35 s on 16 vCPUs (Intel Xeon).", "r²SCAN+rVV10 single point with band energies, 2 runs (24 atoms, 18 k-points): 14 s (bands at 12 k-points) and 24 s (bands at 36 k-points) on 16 vCPUs (AMD EPYC).", "Together these used 30 vCPU-minutes."]}}